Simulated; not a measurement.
{"formula": "Pb5As3O9Cl", "space_group": "P6_3/m", "property": "band gap", "method": {"name": "HSE06, without phonons or spin–orbit coupling, but for the values that name the coupling", "program": "dft", "known_error": "In our tests on ten halides of Tl or Pb, HSE06 without spin–orbit coupling missed the measured gap by 0.3 eV on average, either way."}, "notes": ["HSE06's band edges were sought on its k-mesh, at points where the ground state's bands lie at or near their edges, and where its own levels pointed to a narrower gap. So a place that symmetry doesn't fix is usually taken from those bands, and is only rough.", "The change that spin–orbit coupling makes to the gap is from HSE06 made self-consistent with it.", "HSE06's band edges weren't searched for again with the coupling, so its gap with that may really be narrower.", "In our tests on five halides of Tl or Pb, HSE06's gap with the coupling was 0.4 to 1.0 eV narrower than the measured one.", "Coordinates of k are in the reciprocal axes of the conventional cell."], "caution": "The crystal's structure or ground state is in some doubt; see the notes after the results.", "structure": {"cell": {"a": 10.394, "c": 7.064}, "sites": [["Pb", "4f", "1/3", "2/3", 0.0105], ["Pb", "6h", 0.0387, 0.2666, 0.25], ["As", "6h", 0.0156, 0.6007, 0.25], ["O", "6h", 0.1493, 0.5365, 0.25], ["O", "12i", 0.0954, 0.7243, 0.0603], ["Cl", "2b", 0, 0, 0]], "relaxed_in": "r²SCAN", "starting_structure": "a measured one from the Crystallography Open Database"}, "values": {"band_gap_eV": 3.65, "gap_type": "indirect", "valence_top_at": "near k = (0.01, 0.01, 0.4)", "conduction_bottom_at": "M", "least_direct_gap_eV": 3.78, "least_direct_gap_at": "M", "band_gap_with_spin_orbit_eV": 3.4, "least_direct_gap_with_spin_orbit_eV": 3.54}, "ground_state": {"method": "r²SCAN", "program": "dft", "energy_above_hull_meV_per_atom": 0, "band_gap_eV": 3.05, "band_gap_with_spin_orbit_eV": 2.79, "magnetic_order": "none"}, "notes_on_the_results": {"notes": ["The remaining notes are on the crystal's structure and ground state.", "The ground state's band edges weren't searched for again with spin–orbit coupling, so its gap with that may be too wide."]}, "run_times": {"this_property": ["HSE06 single point with band energies, 2 runs (36 atoms, 12 k-points): 33 s (bands at 1 k-point) and 63 s (bands at 5 k-points) on 16 vCPUs (AMD EPYC).", "HSE06+SOC single point with band energies (36 atoms, 12 k-points, bands at 1 k-point): 3.3 min on 32 vCPUs (AMD EPYC).", "Together these used 2.2 vCPU-hours."]}}